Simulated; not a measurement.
{"formula": "RbNa2Tl3Cl6", "space_group": "C2/m", "property": "electric field gradients and quadrupole couplings", "method": {"name": "r²SCAN+rVV10", "program": "dft", "known_error": "In our tests on 74 crystals, 83 quadrupole couplings of various elements lay typically 10% from the measured ones, and within 25% four times in five, though small ones can be far off."}, "notes": ["The gradients are for atoms at rest. Vzz is the tensor's principal value of largest size. A coupling is the size of eQVzz/h, for the isotope's tabulated quadrupole moment Q (Stone, IAEA, INDC(NDS)-0833, 2021). A site's number counts its element's sites in the structure's order.", "Spin–orbit coupling is left out, which can move the gradients at and beside Tl. In our tests it moved some heavy elements' by next to nothing, and Bi's in Bi₂Se₃ by over half.", "We haven't compared a gradient at Tl1 and Tl2 with measurement, so the known error doesn't cover it.", "The remaining notes are on the crystal's structure and ground state.", "Without spin–orbit coupling, the gap in r²SCAN+rVV10 of a halide of Tl or Pb is typically about 10% too narrow.", "With spin–orbit coupling a gap in r²SCAN+rVV10 is usually too narrow, so it needn't be nearer the real one than the gap without."], "caution": "Some of these results are doubtful; see the notes after them.", "values": {"sites": {"Rb": {"Vzz_1e21_V_per_m2": 4.37, "asymmetry": 0.91, "isotope": "87Rb", "quadrupole_coupling_size_MHz": 14.1, "highest_NQR_line_MHz": 7.96}, "Na": {"Vzz_1e21_V_per_m2": -0.62, "asymmetry": 0.37, "isotope": "23Na", "quadrupole_coupling_size_MHz": 1.55, "highest_NQR_line_MHz": 0.794}, "Tl1": {"Vzz_1e21_V_per_m2": 10.4, "asymmetry": 0.34}, "Tl2": {"Vzz_1e21_V_per_m2": -6.48, "asymmetry": 0.56}, "Cl1": {"Vzz_1e21_V_per_m2": 0.74, "asymmetry": 0.44, "Vzz_axis": "along a (towards a neighbouring Tl)", "isotope": "35Cl", "quadrupole_coupling_size_MHz": 1.46, "highest_NQR_line_MHz": 0.754}, "Cl2": {"Vzz_1e21_V_per_m2": -1.21, "asymmetry": 0.46, "Vzz_axis": "at 21° to its shortest bond (to Na)", "isotope": "35Cl", "quadrupole_coupling_size_MHz": 2.4, "highest_NQR_line_MHz": 1.24}, "Cl3": {"Vzz_1e21_V_per_m2": 1.1, "asymmetry": 0.4, "Vzz_axis": "at 31° to its shortest bond (to Na)", "isotope": "35Cl", "quadrupole_coupling_size_MHz": 2.18, "highest_NQR_line_MHz": 1.12}}}, "structure": {"cell": {"a": 19.004, "b": 4.285, "c": 8.789, "beta": 104.22}, "sites": [["Rb", "2a", 0, 0, 0], ["Na", "4i", 0.3256, 0, 0.6586], ["Tl", "2c", 0, 0, 0.5], ["Tl", "4i", 0.3376, 0, 0.1777], ["Cl", "4i", 0.1771, 0, 0.1145], ["Cl", "4i", 0.1762, 0, 0.567], ["Cl", "4i", 0.4743, 0, 0.733]], "relaxed_in": "r²SCAN+rVV10", "starting_structure": "a calculated one from the Alexandria database"}, "ground_state": {"method": "r²SCAN+rVV10", "program": "dft", "energy_above_hull_meV_per_atom": 44, "magnetic_order": "none"}, "notes_on_the_results": {"notes": ["By Löwdin's projections, Cl1's p orbital along the axis of Vzz holds 1.84 electrons, and the two across it 1.87 each on average; Cl2's p orbital along the axis of Vzz holds 1.88 electrons, and the two across it 1.86 each on average; Cl3's p orbital along the axis of Vzz holds 1.87 electrons, and the two across it 1.88 each on average. These counts move charge from anions to cations, so they compare only between sites with like neighbours, and to about 0.03 electron. In our tests an imbalance of under 0.2 electron followed the gradient poorly.", "Where the asymmetry is near 1, Vzz's sign and axis say little."]}, "run_times": {"this_property": ["r²SCAN+rVV10 single point with electric field gradients (12 atoms, 135 k-points): 10 s on 16 vCPUs (Intel Xeon).", "r²SCAN+rVV10 single point (12 atoms, 135 k-points): 13 s on 16 vCPUs (Intel Xeon).", "Together these used 6.1 vCPU-minutes."]}}